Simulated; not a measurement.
{"formula": "UTiI6", "space_group": "C2/m", "property": "effective masses", "method": {"name": "r²SCAN+U+rVV10 without spin–orbit coupling or phonons, as the bare bands' conductivity masses, averaged over each edge's carriers at 300 K", "program": "The DFT code and BoltzTraP2 26.3.1"}, "notes": ["A carrier's mass is the harmonic mean over directions.", "The distance to the next band is the least at one k-point, among the states within 0.1 eV of the edge.", "The masses are averaged over magnetic domains.", "A density-of-states mass is that of one band with both spins which would hold as many carriers.", "The moments are held in their order, which a real crystal may have lost at 300 K. Another order, even of nearly the same energy, can halve or double a heavy mass.", "Values are capped at 50 mₑ. A heavier mass is only rough, and the interpolation's noise can make it far too light.", "These masses can depend strongly on the U, and with the same U two codes differed by a quarter in one of our tests. Real carriers in such a crystal may hop as small polarons, which are left out.", "In reality an actinide's 5f bands are much changed by spin–orbit coupling and by correlation, which are left out, so the figures for any edge that is made of them are only a rough guide.", "Coordinates of k are in the reciprocal axes of the conventional cell.", "The remaining notes are on the crystal's structure and ground state.", "A partly filled 5f shell has several states in r²SCAN, and a calculation can end in one that is up to 0.1 eV per atom above the lowest, with another gap and another ranking of the magnetic orders.", "The ground state's moments on uranium are the spins alone, without the orbital moments that spin–orbit coupling brings. The real moments on uranium, and their order, may be quite different, or they may vanish.", "r²SCAN puts the filled 5f levels of uranium too high and the empty ones too low, so the real gap may be much wider than r²SCAN's, as it was by 1.5 to 2 eV in our tests of three dioxides.", "r²SCAN+U+rVV10 can choose the wrong magnetic order, or give one to a crystal that really has none.", "With a U, an order of the d orbitals can distort a crystal far more than it really does."], "caution": "Some of these results are doubtful; see the notes after them.", "structure": {"cell": {"a": 7.305, "b": 12.621, "c": 7.111, "beta": 90.17}, "sites": [["U", "2a", 0, 0, 0], ["Ti", "2c", 0, 0, 0.5], ["I", "4i", 0.3248, 0, 0.2635], ["I", "8j", 0.1652, 0.162, 0.7377]], "relaxed_in": "r²SCAN+U+rVV10 (U = 1.4 eV on Ti)", "starting_structure": "a calculated one from the Alexandria database"}, "values": {"electron_mass_mₑ": 2.3, "electron_masses_by_direction_mₑ": {"at 10° from the normal to the ab plane": 0.88, "at 10° from a": 6.2, "along b": "over 50"}, "electron_density_of_states_mass_mₑ": 3.5, "effective_density_of_conduction_states_at_300_K_per_cm3": 1.6e+20, "conduction_bottom_at": "near k = (0.54, 0.18, −0.04)", "distance_to_the_next_conduction_band_of_its_spin_eV": 0.23, "distance_to_the_conduction_bottom_of_the_other_spin_eV": 1.18, "hole_mass_mₑ": 5.2, "hole_masses_by_direction_mₑ": {"at 4° from [101]": 4.2, "along b": 5.2, "at 2° from [10−1]": 7.0}, "hole_density_of_states_mass_mₑ": 2.8, "effective_density_of_valence_states_at_300_K_per_cm3": 1.2e+20, "valence_top_at": "Γ", "distance_to_the_next_valence_band_of_its_spin_eV": 0.11, "distance_to_the_valence_top_of_the_other_spin_eV": 0.83}, "ground_state": {"method": "r²SCAN+U+rVV10", "program": "dft", "energy_above_hull_meV_per_atom": 30, "magnetic_order": "ferromagnetic", "kind_of_order_is_decided_in_this_method": false}, "notes_on_the_results": {"notes": ["Electrons, whose edge lies at a point near k = (0.54, 0.18, −0.04): 0.88 mₑ at 10° from the normal to the ab plane, 6.16 at 10° from a and 57 along b, with a harmonic mean of 2.27. Their density-of-states mass, that of one band with both spins which would hold as many carriers as all their valleys do, is 3.49 mₑ. At the edge's own wavevector, the next band of its spin lies 0.39 eV higher. Among the states within 0.1 eV of the edge, that vertical distance falls to about 0.23 eV. The other spin's edge lies about 1.18 eV higher.", "HSE06 puts the conduction bottom at zone-boundary point k = (0.5, 0.5, 0), so the electrons' masses may differ from these.", "The gap of these bands, 0.58 eV, is well under HSE06's, 1.33, so their edges may be other states than the real ones, or have other shapes.", "The real crystal may be a metal, without these band edges.", "The remaining notes are on the crystal's structure and ground state.", "The crystal's structure is within 0.1 Å of space group P-31m.", "The crystal's relaxation began in space group P-31m with 8 atoms in the primitive cell, and didn't keep that symmetry.", "The magnetic order is undecided, since the lowest states are too close to rank with confidence."], "on_the_method": {"known_error": "We have no test on magnets or on bands as narrow as its holes', whose masses depend strongly on the functional and the U, and whose real carriers often hop as small polarons."}}, "run_times": {"this_property": ["r²SCAN+U+rVV10 single point with band energies, 6 runs (8 atoms, 120 k-points, spin-polarised): from 79 s (bands at 290 k-points) to 2.8 min (bands at 261 k-points) on 16 vCPUs, summing to 11 min.", "BoltzTraP2, band interpolation and Boltzmann transport (8 atoms, 6 bands, 603 irreducible k-points): 10 s on 4 vCPUs (Intel Xeon).", "Together these used 2.8 vCPU-hours."]}}